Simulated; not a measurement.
{"formula": "WMoSe4", "space_group": "Cmm2", "property": "shifts of the vibrations at Γ with pressure", "method": {"name": "harmonic modes at Γ, from force constants by displacements in r²SCAN+rVV10, in cells with 2% less and more volume, with the shape and atoms relaxed", "program": "The DFT code, with our own scripts for the modes and their slopes", "known_error": "In our tests on 14 insulators without moments, half of 62 measured slopes, all under 10 cm⁻¹ per GPa, were met within 0.4, and nine in ten within 1.1."}, "notes": ["A Grüneisen parameter is −d ln ν/d ln V, and a slope is that times the frequency over the bulk modulus, both at zero pressure and 0 K.", "In our tests, two codes' Grüneisen parameters differed by up to 0.15 for lines above 170 cm⁻¹, and mostly by up to 0.4 for those from 90 to 150, and none under 90 was compared. For a line near 90 cm⁻¹ that pressure softens fast, they were −5.9 and −4.4.", "Polar modes are taken at their transverse frequencies.", "Wavevectors q are in the reciprocal axes of the conventional cell. After ≡ comes the shortest equivalent one.", "The values leave out spin–orbit coupling."], "caution": "Some of these results are doubtful; see the notes after them.", "structure": {"cell": {"a": 3.311, "b": 13.329, "c": 5.713}, "sites": [["W", "2a", 0, 0, 0], ["Mo", "2b", 0, 0.5, 0.4978], ["Se", "4e", 0, 0.1247, 0.3323], ["Se", "4e", 0, 0.3756, 0.8327]], "relaxed_in": "r²SCAN+rVV10", "starting_structure": "a calculated one from the Open Quantum Materials Database"}, "values": {"highest_mode_slope_cm-1_per_GPa": 1.7, "highest_mode_gruneisen_parameter": 0.17, "least_gruneisen_parameter_of_modes_from_50_cm-1": -0.1, "modes": [{"frequency_cm-1": 104, "symmetry": "B1", "allowed_in": "Raman and infrared", "gruneisen_parameter": 0.2, "slope_cm-1_per_GPa": 0.5, "kinetic_energy_and_motion": "Se 60%, W 22%, Mo 18%"}, {"frequency_cm-1": 126, "symmetry": "B2", "allowed_in": "Raman and infrared", "gruneisen_parameter": -0.1, "slope_cm-1_per_GPa": -0.4, "kinetic_energy_and_motion": "Se 57%, W 24%, Mo 19%"}, {"frequency_cm-1": 148, "symmetry": "A1", "allowed_in": "Raman and infrared", "gruneisen_parameter": 0.3, "slope_cm-1_per_GPa": 1.3, "kinetic_energy_and_motion": "Se 44%, W 33%, Mo 23%"}, {"frequency_cm-1": 171, "symmetry": "B2", "allowed_in": "Raman and infrared", "gruneisen_parameter": 0.14, "slope_cm-1_per_GPa": 0.7, "kinetic_energy_and_motion": "Se 100%"}, {"frequency_cm-1": 174, "symmetry": "A2", "allowed_in": "Raman", "gruneisen_parameter": 0.45, "slope_cm-1_per_GPa": 2.2, "kinetic_energy_and_motion": "Se 100%"}, {"frequency_cm-1": 192, "symmetry": "A2", "allowed_in": "Raman", "gruneisen_parameter": 0.44, "slope_cm-1_per_GPa": 2.4, "kinetic_energy_and_motion": "Se 100%"}, {"frequency_cm-1": 206, "symmetry": "B2", "allowed_in": "Raman and infrared", "gruneisen_parameter": 0.18, "slope_cm-1_per_GPa": 1.0, "kinetic_energy_and_motion": "Se 99%"}, {"frequency_cm-1": 227, "symmetry": "A1", "allowed_in": "Raman and infrared", "gruneisen_parameter": 0.34, "slope_cm-1_per_GPa": 2.2, "kinetic_energy_and_motion": "Se 99%"}, {"frequency_cm-1": 242, "symmetry": "B1", "allowed_in": "Raman and infrared", "gruneisen_parameter": 0.22, "slope_cm-1_per_GPa": 1.5, "kinetic_energy_and_motion": "Se 52%, W 47%; stretches W–Se"}, {"frequency_cm-1": 251, "symmetry": "A1", "allowed_in": "Raman and infrared", "gruneisen_parameter": 0.42, "slope_cm-1_per_GPa": 3.0, "kinetic_energy_and_motion": "Se 100%; stretches W–Se"}, {"frequency_cm-1": 258, "symmetry": "A1", "allowed_in": "Raman and infrared", "gruneisen_parameter": 0.31, "slope_cm-1_per_GPa": 2.2, "kinetic_energy_and_motion": "Se 62%, W 35%; stretches W–Se"}, {"frequency_cm-1": 268, "symmetry": "B2", "allowed_in": "Raman and infrared", "gruneisen_parameter": 0.31, "slope_cm-1_per_GPa": 2.4, "kinetic_energy_and_motion": "Se 52%, W 38%; stretches W–Se"}, {"frequency_cm-1": 287, "symmetry": "B1", "allowed_in": "Raman and infrared", "gruneisen_parameter": 0.2, "slope_cm-1_per_GPa": 1.7, "kinetic_energy_and_motion": "Mo 66%, Se 34%; stretches Mo–Se"}, {"frequency_cm-1": 293, "symmetry": "A1", "allowed_in": "Raman and infrared", "gruneisen_parameter": 0.36, "slope_cm-1_per_GPa": 3.0, "kinetic_energy_and_motion": "Mo 58%, Se 42%; stretches Mo–Se"}, {"frequency_cm-1": 341, "symmetry": "B2", "allowed_in": "Raman and infrared", "gruneisen_parameter": 0.17, "slope_cm-1_per_GPa": 1.7, "kinetic_energy_and_motion": "Mo 55%, Se 39%; stretches Mo–Se"}], "bulk_modulus_GPa": 35, "percent_change_of_axes_for_1_percent_of_volume": {"a": 0.08, "b": 0.79, "c": 0.13}}, "ground_state": {"method": "r²SCAN+rVV10", "program": "dft", "energy_above_hull_meV_per_atom": 6, "magnetic_order": "none"}, "notes_on_the_results": {"notes": ["Its harmonic spectrum, by frozen waves, has a mode of 16i cm⁻¹ at the zone-boundary point q = (1, 0, 0) ≡ (0, 1, 0), so the crystal may distort at 0 K, and all of this is for the undistorted structure.", "The remaining notes are on the crystal's structure and ground state.", "Another structure of this formula, one from the Materials Project in space group P-6m2, lies 5 meV per atom below the crystal.", "At its size, the gap in r²SCAN+rVV10 is typically 20 to 40% too narrow, by our tests, and can be under half the real one."]}, "run_times": {"this_property": ["r²SCAN+rVV10 relaxation in a fixed cell, 6 runs (6 atoms, 360 k-points): from 9 s (3 steps) to 17 s (4 steps) on 16 vCPUs (AMD EPYC), summing to 79 s.", "r²SCAN+rVV10 finite-difference Γ-point phonons with their ground state, 3 runs (6 atoms, 144 k-points): 42 to 50 s each on 16 vCPUs (AMD EPYC), summing to 2.2 min.", "Together these used 57 vCPU-minutes."]}}